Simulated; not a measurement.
{"formula": "CuPdRh2O6", "space_group": "Cmmm", "property": "optical response and colour of a metal", "method": {"name": "r²SCAN+U (U = 3 eV on Cu)", "program": "dft", "known_error": "In our tests on 21 metals, its reflectance near 633 nm missed the measured one by 4 percentage points in the median, but by 19 to 28 in copper, TiN and AuAl₂, and in an earlier test by 38 in VN."}, "notes": ["The spectrum is that of independent particles, without local fields or spin–orbit coupling. The free electrons' damping isn't calculated, but taken as 0.1 eV. The transitions between bands are smeared by 0.1 eV, and their lifetimes, which would smooth peaks and dips, are left out.", "A reflectance is a flat surface's at normal incidence, and the colour is that of its mirror reflection in daylight. They and ε are means over polarisations. The film is free-standing and has that mean ε, and the sunlight is AM1.5G. The sphere is far smaller than the wavelength, and a value for a range is a mean over photon energy.", "These are the figures of the magnetic order that is given, and can change much with that order. The plasma energy and colour can be far off if the moments are false.", "The lowest plasmon is taken as the first energy at which ε₁ rises through zero with an ε₂ under 2, or under 5 if that zero is sharp. The strongest peak of energy loss can lie far higher. Over 8 eV ε₁ often grazes zero, so the plasmon can be many eV wide, and another zero could have counted. Its energy hasn't been tested against measurement.", "The remaining notes are on the crystal's structure and ground state.", "r²SCAN+U can choose the wrong magnetic order, or give one to a crystal that really has none."], "caution": "The crystal's structure or ground state is in some doubt; see the notes after the results.", "structure": {"cell": {"a": 7.219, "b": 9.923, "c": 3.063}, "sites": [["Cu", "2a", 0, 0, 0], ["Pd", "2b", 0.5, 0, 0], ["Rh", "4f", 0.25, 0.25, 0.5], ["O", "4j", 0, 0.1422, 0.5], ["O", "8p", 0.1885, 0.3629, 0]], "relaxed_in": "r²SCAN+U (U = 3 eV on Cu)", "starting_structure": "a calculated one from the Open Quantum Materials Database"}, "values": {"unscreened_plasma_energy_of_free_electrons_eV": 1.59, "least_unscreened_plasma_energy_over_polarisations_eV": 0.73, "polarisation_of_plasmon_and_onset": "along c", "lowest_plasmon_eV": 9.55, "interband_onset_eV": null, "reflectance_percent": {"450 nm": 35, "550 nm": 30, "633 nm": 31, "650 nm": 30}, "permittivity_at_633_nm": {"ε1": 9.1, "ε2": 5.8}, "interband_ε2": {"0.5 eV": 29, "0.75 eV": 15, "1 eV": 9.4, "1.25 eV": 4.7, "1.5 eV": 4.2, "2 eV": 6.0, "3 eV": 9.7, "5 eV": 7.0}, "colour_CIELAB": {"L*": 62, "a*": 3, "b*": -5, "C*": 6}, "sunlight_absorbed_by_an_opaque_piece_percent": 66, "daylight_through_a_10_nm_film_percent": 51, "width_of_hyperbolic_range_eV": 0.0, "absorption_of_a_small_sphere_in_water_um2_per_um3": {"400 to 700 nm": 9.5, "700 to 1350 nm": 8.1}, "mean_interband_ε2_from_800_to_2500_nm": 11}, "ground_state": {"method": "r²SCAN+U", "program": "dft", "energy_above_hull_meV_per_atom": 83, "magnetic_order": "ferromagnetic", "kind_of_order_is_decided_in_this_method": false}, "notes_on_the_results": {"notes": ["The free electrons' plasma energy is 1.59 eV (0.7 along a, 1.0 along b and 2.5 along c). The plasmon is given for light polarised along c, where the crystal conducts best. That polarisation's ε₁ first rises through zero at 1.39 eV, but with an ε₂ of 3.3 that is too damped to count as a plasmon. With such a loss a zero counts only if its width is under a fifth of its energy, and this one's width is 0.32 eV. The lowest zero that is sharp, or has little loss, is the plasmon at 9.55 eV.", "Up to 8 eV, the mean ε₂ of the transitions between bands has a local peak of 11 at 3.4 eV. For light polarised along c, the ε₂ of the transitions between bands is already over 1 at 0.3 eV, the lowest energy that is looked at, so no onset is given. A clear window, in which it stays under 1 just above the plasmon, is looked for only where the plasmon lies under 5 eV.", "At 633 nm, depending on the polarisation, it reflects 31% along a, 34% along b and 27% along c, a contrast of 7 points.", "Between 0.5 and 5 eV, a small sphere of it in water absorbs with its most prominent peak at 1.28 eV, where its cross-section for each volume is 13 μm² per μm³ and ε is −2.4 + 4.4i for the polarisation that absorbs most. By 5 eV that cross-section has risen further, to 58. The sphere's plasmon needs ε₁ near −3.5 and a small ε₂.", "From 4.85 eV to 6.43 eV, ε₁ is negative for one polarisation and positive for another, and that is the widest of several such stretches. But to count as hyperbolic it has to be larger in size than ε₂ in both, and no such range is 0.05 eV wide. Within that stretch it comes nearest at 5.21 eV, where ε is −1.3 + 5.9i along a, 0.15 + 7.0i along b and 0.88 + 4.0i along c.", "The remaining notes are on the crystal's structure and ground state.", "The magnetic order is undecided, since the lowest states are too close to rank with confidence.", "The crystal comes out as a metal with its U, which suits insulators: a U favours moments, and an order of charges or orbitals that would open a gap can be missed.", "The ground state leaves out spin–orbit coupling, which is strong on Rh, and can change or remove the moments, and with them the order and any gap."]}, "run_times": {"this_property": ["r²SCAN+U single point with independent-particle optics (10 atoms, 768 k-points, 192-point k-mesh for the optics, 107 bands, k·p interpolation between the k-points, spin-polarised): 41 s on 16 vCPUs (AMD EPYC)."]}}